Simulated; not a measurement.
{"formula": "TiTe", "space_group": "Pnma", "property": "band gap", "method": {"name": "HSE06, without phonons or spin–orbit coupling", "program": "dft", "known_error": "In our tests on 44 magnetic insulators of 3d metals, HSE06 missed the measured gap, mostly an edge of absorption, by 0.7 eV on average, and was usually too wide."}, "notes": ["Spin–orbit coupling, which is left out, may narrow or close this gap.", "In our tests on 257 tellurides, it took 0.2 eV off the gap in the median, and up to 0.6.", "HSE06's band edges were sought on its k-mesh, at points where the ground state's bands lie at or near their edges, and where its own levels pointed to a narrower gap. So a place that symmetry doesn't fix is usually taken from those bands, and is only rough.", "HSE06 can hold up moments and open a false gap in a compound that is really a metal, as many with one d electron or a mixed valence are.", "HSE06 with spin–orbit coupling isn't set up here for magnets.", "Coordinates of k are in the reciprocal axes of the conventional cell.", "The remaining notes are on the crystal's structure and ground state.", "r²SCAN can give a metal moments that are too large, or that the real one lacks, and can choose the wrong order."], "structure": {"cell": {"a": 6.81, "b": 3.855, "c": 6.85}, "sites": [["Ti", "4c", 0.0069, 0.25, 0.2], ["Te", "4c", 0.2167, 0.25, 0.581]], "relaxed_in": "r²SCAN", "starting_structure": "a calculated one from the Open Quantum Materials Database"}, "values": {"band_gap_eV": 0.15, "gap_type": "indirect", "valence_top_at": "near k = (0, 0.14, 0)", "conduction_bottom_at": "near k = (0.06, 0.05, 0.06)", "least_direct_gap_eV": 0.18, "least_direct_gap_at": "near k = (0, 0.06, 0)", "band_gap_with_spin_orbit_eV": null}, "ground_state": {"method": "r²SCAN", "program": "dft", "energy_above_hull_meV_per_atom": 42, "band_gap_eV": 0.0, "band_gap_with_spin_orbit_eV": 0.0, "magnetic_order": "antiferromagnetic"}, "notes_on_the_results": {"notes": ["At their nearest, the two edges' k-points lie 0.15 Å⁻¹ apart."]}, "run_times": {"this_property": ["HSE06 single point with band energies, 3 runs (8 atoms, 108 k-points, spin-polarised): from 2.0 min (bands at 7 k-points) to 3.3 min (bands at 6 k-points) on 16 vCPUs (AMD EPYC), summing to 7.4 min.", "PBEsol+U single point, 2 runs (8 atoms, 16 k-points, spin-polarised): 9 to 10 s each on 4 vCPUs (AMD EPYC).", "PBEsol+U search for the lowest filling of the orbitals (8 atoms, 16 k-points, spin-polarised, light settings): 75 s on 4 vCPUs (AMD EPYC).", "HSE06 single point with band energies (8 atoms, 108 k-points, bands at 11 k-points, spin-polarised): 23 min on 16 vCPUs (AMD EPYC).", "Together these used 8.2 vCPU-hours."]}}